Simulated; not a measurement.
{"formula": "C8H24As6BiN2RbS12", "space_group": "R-3", "property": "lattice thermal conductivity", "of": {"temperature_K": 300}, "method": {"name": "the phonons' Boltzmann equation with three-phonon, four-phonon and isotope scattering, and wave-like tunnelling between branches, on forces from r²SCAN+rVV10", "program": "The DFT code, phono3py 4.13 and FourPhonon 1.3, with our own scripts for the force constants", "known_error": "In our tests near 300 K, some in PBEsol, crystals that were too anharmonic for this method or had imaginary modes came out at 0.3 to 4 times the measured value."}, "notes": ["The crystal is taken as perfectly ordered, and any mixing of its elements on one kind of site, as in a solid solution, would usually lower the conductivity, and greatly if their masses differ widely.", "An element's sites are numbered in the order in which the structure lists them.", "Wavevectors q are in the reciprocal axes of the conventional cell.", "The vibrations are calculated without spin–orbit coupling, which can shift them with such heavy atoms.", "The remaining notes are on the crystal's structure and ground state.", "Without spin–orbit coupling, the gap in r²SCAN+rVV10 of a compound of Pb, Bi or Po can be far wider than the real one, as it is in PbTe and Bi₂Te₃.", "With spin–orbit coupling a gap in r²SCAN+rVV10 is usually too narrow, so it needn't be nearer the real one than the gap without."], "caution": "Some of these results are doubtful; see the notes after them.", "values": {"conductivity_W_per_m_K": null}, "structure": {"cell": {"a": 9.759, "c": 27.915}, "sites": [["Rb", "3a", 0, 0, 0], ["Bi", "3b", 0, 0, 0.5], ["C", "6c", 0, 0, 0.2565], ["C", "18f", 0.0317, 0.1574, 0.672], ["As", "18f", 0.0467, 0.2174, 0.1395], ["N", "6c", 0, 0, 0.3101], ["H", "18f", 0.0212, 0.1149, 0.2442], ["H", "18f", 0.021, 0.153, 0.6332], ["H", "18f", 0.0522, 0.8154, 0.3108], ["H", "18f", 0.088, 0.5725, 0.3495], ["S", "18f", 0.0202, 0.2462, 0.4412], ["S", "18f", 0.048, 0.2308, 0.903]], "relaxed_in": "r²SCAN+rVV10", "starting_structure": "a calculated one from the Materials Project"}, "ground_state": {"method": "r²SCAN+rVV10", "program": "dft", "energy_above_hull_meV_per_atom": 51, "magnetic_order": "none"}, "notes_on_the_results": {"notes": ["The conductivity isn't settled, since the calculation gives its phonons a mean width of 32.6% of their frequencies, counting none as over 100%, which is too wide for the method, whose limit is 8%. That width may be the method's error, since the crystal has stiff bonds, with phonons up to 3152 cm⁻¹, and where such bonds swing, as in a molecular ion, this method can overstate four-phonon scattering. Without four-phonon scattering, whose calculated rates are unsure once they are so high, the mean width would be 3.5%. The fitted force constants give no imaginary phonon.", "The solution itself came to 2.09 W/(m K), as a mean over directions. That and the figures below may be far off, and count as no values. In our tests, crystals that were too anharmonic mostly came out at 0.4 to 0.9 times their measured conductivities, but CuI at 4 times. The force constants were fitted to the forces in 48 randomly displaced supercells, with Born charges found by perturbation theory with r²SCAN.", "By direction, the solution came to 2.32 W/(m K) in the plane of a and b, and 1.63 along c.", "The heat capacity is 1.54 MJ/(m³ K). In displacements as large as classical thermal motion's, the cubic forces are 14% of the harmonic ones. The strongest bonds set that figure, which says little of a loosely held atom. Over all the modes, most of which carry little heat, the phonons' widths are on average 32.6% of their frequencies, and would be 3.5% without four-phonon scattering. Four-phonon collisions make 36% of the scattering of those that carry the heat.", "Half of the heat is carried by phonons below 19 cm⁻¹, and nine tenths below 52, in a spectrum that reaches 3152 and whose widest gap runs from 1506 to 3036. Half is carried by free paths of over 16 nm, in modes that hold 0.21% of the heat capacity. Half is carried by phonons that are faster than 1.8 km/s, and half by those that live longer than 8.1 ps. These medians follow whichever modes still carry the heat, so more scattering can raise them.", "By frequency, in steps of 10 cm⁻¹ from zero, the shares of the heat are 7, 46, 25, 9, 3, 2, 2, 1 and 1%, with 4% above 90. By branch, counted from the lowest at each wavevector, the first 6 carry 27, 48, 9, 1, 2 and 2%, and the other 156 together 11%.", "These are the 8 modes with the largest shares of the heat on this mesh of 225 wavevectors, each with its number of equivalent wavevectors, its frequency, speed and lifetime, and their joint share: branch 2 at q = (1/5, 0, 0), ×6, 17 cm⁻¹, 2.1 km/s, 15 ps, 12.9%; branch 2 at q = (1/5, 0, 1/3), ×6, 19 cm⁻¹, 2.1 km/s, 11 ps, 7.4%; branch 1 at q = (1/5, 0, 0), ×6, 14 cm⁻¹, 1.8 km/s, 11 ps, 6.4%; branch 2 at q = (0, 1/5, 1/3), ×6, 17 cm⁻¹, 1.9 km/s, 11 ps, 6.2%; branch 1 at q = (1/5, 0, 1/3), ×6, 18 cm⁻¹, 2.0 km/s, 10 ps, 6.2%; branch 2 at q = (1/5, 0, 2/3), ×6, 23 cm⁻¹, 2.0 km/s, 8.3 ps, 3.7%; branch 1 at q = (0, 0, 1/3), ×2, 7 cm⁻¹, 1.8 km/s, 38 ps, 3.5%; branch 2 at q = (0, 0, 1/3), ×2, 7 cm⁻¹, 1.8 km/s, 38 ps, 3.5%. The modes nearest Γ also stand for the longer waves that the mesh misses, so their shares, and those of the lowest frequencies, depend on the mesh. The four-phonon rates are sampled at random, so the lifetime and share of a mode that is scattered mostly that way can be far off.", "It would be 11% higher without four-phonon scattering, the same with one isotope of each element, and the same by relaxation times. Tunnelling between modes gives 92% of it, or 1.9 W/(m K), which is left out of the shares of the heat above. In grains of 100 nm, whose walls scatter every phonon, it is 2.06 W/(m K), or 99% as much. That includes 1.9 W/(m K) of tunnelling, which was calculated again with the walls' scattering added to the modes' widths. Of the heat in those grains, tunnelling aside, half is carried below 23 cm⁻¹ and nine tenths below 61, and the lowest three branches carry 82%. With tunnelling, the conductivity within such a grain is 2.29 W/(m K) along a, 2.29 along b and 1.61 along c. Tunnelling isn't calculated again for the mean values without four-phonon scattering and with one isotope of each element, but is held at 1.9 W/(m K).", "By the fitted force constants, the lowest optical mode at Γ is 40 cm⁻¹, moving the atoms mostly perpendicular to c, with 77% of its kinetic energy on Rb and 10% on S; and the lowest mode of the waves that double the cell, at q = (0, 0, 3/2), is 25 cm⁻¹, moving the atoms mostly perpendicular to c, with 42% of its kinetic energy on As, 29% on S (15% on S1 and 14% on S2) and 26% on Bi. Under 40 cm⁻¹ the fit can be off by tens of cm⁻¹, and can hide a weak instability. A mode can be low because its atoms are heavy, so these shares needn't show which atom is held most loosely.", "At 300 K its phonons are strongly damped. Heat then also shifts their frequencies, which is left out, and can change the value by a third or more. The widths and the four-phonon share may be too high, and the conductivity too low, since the crystal has stiff bonds, with phonons up to 3152 cm⁻¹, and where such bonds swing, as in a molecular ion, this method can overstate four-phonon scattering. Hydrogen's zero-point motion is large, and its effect on the force constants is left out. In our test, r²SCAN gave LiH 1.5 times its measured conductivity, and NaH 3 times a pressed pellet's.", "In its harmonic spectrum, by frozen waves, a mode at Γ or on the zone's boundary is too soft, beside the calculation's noise, to be sure of its frequency or that it's real."]}, "run_times": {"this_property": ["Drawing of randomly displaced supercells: 5 s on 4 vCPUs (AMD EPYC).", "r²SCAN+rVV10 single point, 52 runs: from 7 s (162 atoms, 2 k-points) to 1.7 min (270 atoms, 4 k-points) on 16 vCPUs, summing to 25 min.", "r²SCAN DFPT permittivity and Born charges with their ground state (54 atoms, 25 k-points, further k-points of its own for the field's response): 56 s on 16 vCPUs (Intel Xeon).", "phono3py and FourPhonon, phonon Boltzmann transport with three-phonon scattering and randomly sampled four-phonon processes, after a fit of force constants to given forces (54 atoms, 225 three-phonon q-points): 33 min on 16 vCPUs (Intel Xeon).", "Together these used 16 vCPU-hours."]}}